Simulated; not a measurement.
{"material": "amorphous SiO₂/largely crystalline HfO₂ with an oxide layer of In, at 10.9×10¹⁴ cations/cm²", "family": "thinner and thicker dipole layers between amorphous silica and largely crystalline hafnia", "design": {"dopant": "In", "codopant": null, "share": 50, "cations": 12}, "added_cations_1e14_per_cm2": {"In": 10.88}, "method": "Learned potentials made this structure. NEP89 quenched the two films, and PET-MAD relaxed them, and then, with every mass set to 25 u, melted the middle of the stack at 5000 K, held it at 3200 K for 4.5 ps, cooled it to 1400 K in 9 ps and then to 100 K, and relaxed it. r²SCAN at 500 eV (PAW, Γ point, dipole correction) then relaxed it for up to 12 steps, towards 0.12 eV/Å. Atoms tagged 0 stayed where the potentials put them, and those tagged 2 moved as one body. The undoped stacks' and crystalline oxides' values were calculated beforehand in the DFT code, with the same PAW files. A threshold shift is the vacuum step of a blank, which is the same stack with a layer of HfO₂, less this stack's. The blank's layer has as many cations as this one. What HSE06 adds to the blank is taken from a blank with eight. No cell was tested for whether bonds still join the silica to the hafnia.", "check_against_measurements": "At this dose the method failed its check. With La, Al and Y, mean shifts from the blank were 0.37 V off, where predicting no shift gives 0.29, though the three came out in the measured order. From the stack with no layer, which wasn't the check's zero, they were 0.20 V off. The measured values were interpolated or scaled from other doses, and the other elements and quantities are unchecked at this one. No measured shift was compared for In.", "limits": "There is no silicon channel, gate metal or fixed charge, and the layer was put at the interface by hand. The potentials have no explicit long-range electrostatics. PET-MAD's energies favour large dipoles more than r²SCAN's do, so it probably exaggerates differences between layers. The slab's free faces can set its gap. The melt's height is fixed by an assumed volume for each oxide, which the added thickness mostly repeats.", "note": "This is one small glass. Its step scatters from glass to glass by 0.6 to 1.2 V, depending on the layer, so only the mean of many is a prediction. A state's shares are as the DFT code divides it among the atoms, and another division would give other shares.", "zero_of_the_shifts": "The blank only adds HfO₂ to HfO₂, which should shift nothing, yet its vacuum step lies 0.41 ± 0.05 V from that of the stack with no layer, for an unknown cause. So the zero of these shifts is unsure by about that much, and those from the blank were mostly more negative than the measured ones. This layer's mean shift is negative from the blank and positive from the stack with no layer, so the calculation doesn't show which way it moves a threshold.", "threshold_shift_of_all_cells_V": {"mean": -0.212, "standard_error": 0.07, "cells": 126, "mean_from_the_stack_with_no_layer": 0.197}, "r2SCAN": {"vacuum_step_hafnia_less_silica_eV": -1.042, "slab_gap_eV": 2.181, "highest_filled_state_shares": {"Si": 0.0, "O": 0.97, "Hf": 0.01, "In": 0.02}, "lowest_empty_state_shares": {"Si": 0.02, "O": 0.55, "Hf": 0.02, "In": 0.41}, "threshold_shift_V": -0.719, "largest_force_left_eV_per_angstrom": 0.076, "dopants": {"In": {"effective_coordination_number": 4.93, "oxygen_bond_angstrom": 2.148, "share_of_its_oxygens_on_Si": 0.2, "share_of_its_oxygens_on_Hf": 0.6}}, "Si_O_Si_bridges": 45, "oxygens_on_one_Si": 6, "O_O_bonds": 0}, "structure_from_the_learned_potentials": {"cell_angstrom": [10.5, 10.5, 30.0], "elements": "Si O O Si O O O O O O O O O O Si O O O O Si O Si O Si O O O Si O O Si O Si Si O O O O O Si O O Si Si Si Si Si O O O O O O Si Si O O O Si Si Si Si O O O O O O Si Si O O O O Hf O O Hf Hf O O Hf O O O O O Hf Hf O O Hf Hf O O Hf O O O O O Hf O O O Hf Hf Hf O O Hf O O O Hf O O O O O O O O Hf O Hf Hf Hf Hf O O O O O O O O Hf Hf Hf Hf O O O O In O In O O O O In In In O O O O In O O In In O O In In O In In O O O", "tags": "100111110011010010000000101011011001100100010100000110010011110011111001221221222221111112221121211121212221121212221122112211212111221212221111111111111111111111111111111111", "positions_angstrom": [[5.744, 5.558, 9.799], [6.033, 1.217, 6.209], [3.886, 8.082, 8.525], [2.118, 4.18, 13.132], [1.116, 1.318, 11.975], [0.465, 6.767, 11.714], [9.473, 0.7, 10.058], [6.538, 4.221, 10.404], [4.447, 2.524, 7.935], [1.002, 2.716, 5.172], [3.031, 2.983, 12.498], [8.595, 2.771, 11.674], [8.086, 0.843, 7.894], [1.45, 7.896, 9.623], [3.244, 1.565, 8.465], [6.092, 9.52, 7.741], [0.774, 4.28, 12.176], [9.304, 9.105, 7.943], [6.905, 5.936, 5.937], [1.547, 9.244, 5.776], [5.449, 5.414, 8.188], [9.769, 4.477, 8.404], [0.288, 3.91, 7.304], [2.596, 6.413, 5.899], [7.056, 0.884, 11.269], [10.462, 9.365, 5.496], [7.766, 9.343, 9.931], [6.982, 0.121, 6.911], [3.012, 5.525, 12.968], [4.323, 5.672, 10.615], [2.14, 1.703, 5.787], [8.832, 5.24, 11.37], [3.943, 6.42, 12.01], [4.805, 9.402, 8.712], [7.857, 9.764, 5.843], [8.776, 3.496, 9.225], [3.0, 7.737, 11.736], [8.753, 5.523, 7.714], [1.642, 5.239, 5.301], [2.717, 1.574, 11.715], [5.622, 3.816, 6.036], [9.032, 7.354, 5.88], [8.516, 5.862, 6.15], [8.657, 1.187, 11.405], [4.952, 2.414, 6.385], [0.446, 0.026, 12.7], [9.152, 8.893, 6.308], [4.192, 6.049, 5.879], [2.104, 0.169, 5.235], [2.278, 7.878, 5.194], [9.487, 4.816, 5.289], [2.94, 1.768, 10.074], [0.781, 9.288, 11.712], [5.515, 5.344, 6.552], [2.284, 7.912, 8.276], [5.199, 9.622, 10.256], [2.138, 6.531, 7.454], [2.01, 1.713, 7.423], [8.725, 10.243, 8.961], [1.464, 7.941, 11.227], [0.002, 5.318, 11.215], [8.1, 3.915, 10.645], [3.814, 0.082, 8.303], [1.738, 9.137, 7.379], [0.21, 5.099, 9.615], [9.303, 0.367, 12.68], [5.26, 6.719, 12.936], [3.551, 0.418, 12.491], [6.613, 9.853, 10.967], [0.465, 4.179, 5.714], [3.65, 2.209, 5.437], [6.661, 9.12, 12.394], [7.279, 10.055, 24.762], [2.031, 3.044, 24.779], [7.487, 8.254, 20.695], [2.031, 10.048, 24.767], [4.474, 6.541, 24.828], [2.253, 8.354, 20.661], [5.903, 3.044, 23.288], [9.718, 3.048, 24.825], [7.278, 3.051, 24.755], [0.658, 10.049, 23.295], [9.72, 6.551, 24.819], [5.504, 4.618, 15.292], [6.681, 1.144, 15.094], [0.97, 10.042, 21.084], [5.806, 4.822, 19.101], [5.023, 2.887, 19.339], [7.354, 4.862, 20.666], [2.031, 6.551, 24.778], [4.474, 3.039, 24.823], [0.66, 3.05, 23.304], [1.943, 4.778, 20.726], [3.634, 1.212, 18.886], [10.043, 4.799, 23.01], [4.97, 10.029, 19.393], [2.067, 8.296, 22.815], [3.448, 10.061, 20.839], [8.729, 9.952, 20.738], [0.859, 3.1, 17.226], [7.315, 8.298, 22.81], [9.949, 6.551, 19.512], [10.042, 8.3, 23.004], [3.267, 6.421, 20.513], [2.07, 4.801, 22.822], [8.573, 8.299, 24.392], [3.323, 1.291, 24.401], [7.766, 1.202, 20.713], [3.302, 3.339, 20.249], [7.317, 4.806, 22.806], [2.171, 1.312, 20.652], [4.474, 10.041, 24.826], [8.667, 6.564, 21.025], [9.72, 10.049, 24.818], [8.57, 1.299, 24.389], [7.314, 1.3, 22.804], [3.04, 6.023, 17.638], [6.138, 6.504, 21.151], [10.042, 1.302, 23.005], [4.787, 1.292, 23.004], [0.965, 10.191, 14.169], [3.549, 8.482, 18.838], [4.792, 4.795, 23.013], [3.323, 8.291, 24.401], [6.101, 3.178, 21.131], [4.594, 6.592, 18.966], [8.57, 4.799, 24.393], [7.043, 8.215, 17.198], [5.904, 10.045, 23.293], [1.002, 3.023, 21.274], [3.259, 8.249, 15.339], [0.813, 6.57, 21.186], [2.067, 1.304, 22.816], [4.79, 8.293, 23.01], [8.574, 5.042, 18.969], [7.28, 6.55, 24.772], [0.612, 6.757, 16.408], [0.661, 6.55, 23.301], [5.909, 6.545, 23.298], [3.326, 4.792, 24.406], [9.726, 3.133, 18.662], [6.154, 10.047, 17.622], [6.044, 8.124, 19.207], [0.607, 4.843, 19.185], [6.182, 8.377, 15.3], [7.413, 9.734, 14.312], [8.059, 6.451, 16.515], [2.114, 8.103, 17.17], [0.873, 8.079, 19.144], [8.616, 7.783, 13.57], [8.656, 8.117, 18.84], [1.151, 9.976, 17.329], [7.293, 7.067, 12.196], [3.039, 10.101, 14.356], [10.219, 9.991, 19.052], [8.343, 3.174, 17.167], [3.42, 1.244, 15.657], [5.63, 2.808, 17.355], [6.163, 9.92, 21.125], [2.028, 1.345, 17.291], [6.65, 6.806, 10.264], [1.842, 4.064, 14.695], [1.6, 4.898, 16.567], [5.036, 2.544, 15.328], [8.808, 1.095, 18.658], [8.547, 9.259, 16.083], [9.482, 7.449, 15.387], [4.872, 6.773, 15.109], [6.208, 1.273, 19.461], [7.279, 1.273, 17.156], [6.911, 4.759, 17.003], [0.818, 1.459, 19.198], [5.578, 6.678, 17.152], [8.665, 3.002, 20.501]]}, "structure_after_r2SCAN": {"cell_angstrom": [10.5, 10.5, 30.0], "elements": "Si O O Si O O O O O O O O O O Si O O O O Si O Si O Si O O O Si O O Si O Si Si O O O O O Si O O Si Si Si Si Si O O O O O O Si Si O O O Si Si Si Si O O O O O O Si Si O O O O Hf O O Hf Hf O O Hf O O O O O Hf Hf O O Hf Hf O O Hf O O O O O Hf O O O Hf Hf Hf O O Hf O O O Hf O O O O O O O O Hf O Hf Hf Hf Hf O O O O O O O O Hf Hf Hf Hf O O O O In O In O O O O In In In O O O O In O O In In O O In In O In In O O O", "tags": "100111110011010010000000101011011001100100010100000110010011110011111001221221222221111112221121211121212221121212221122112211212111221212221111111111111111111111111111111111", "positions_angstrom": [[5.716, 5.516, 9.775], [6.033, 1.217, 6.209], [3.886, 8.082, 8.525], [2.154, 4.052, 13.039], [1.131, 1.271, 11.974], [0.484, 6.694, 11.711], [9.47, 0.69, 10.054], [6.517, 4.192, 10.409], [4.447, 2.524, 7.935], [1.002, 2.716, 5.172], [3.112, 2.896, 12.393], [8.568, 2.738, 11.654], [8.086, 0.843, 7.894], [1.418, 7.847, 9.597], [3.244, 1.565, 8.465], [6.092, 9.52, 7.741], [0.767, 4.186, 12.151], [9.304, 9.105, 7.943], [6.905, 5.936, 5.937], [1.547, 9.244, 5.776], [5.449, 5.414, 8.188], [9.769, 4.477, 8.404], [0.288, 3.91, 7.304], [2.596, 6.413, 5.899], [7.055, 0.833, 11.281], [10.462, 9.365, 5.496], [7.765, 9.33, 9.898], [6.982, 0.121, 6.911], [2.966, 5.448, 12.862], [4.237, 5.61, 10.484], [2.14, 1.703, 5.787], [8.833, 5.192, 11.35], [3.882, 6.34, 11.883], [4.805, 9.402, 8.712], [7.857, 9.764, 5.843], [8.764, 3.485, 9.203], [2.971, 7.703, 11.7], [8.753, 5.523, 7.714], [1.642, 5.239, 5.301], [2.722, 1.487, 11.648], [5.622, 3.816, 6.036], [9.032, 7.354, 5.88], [8.516, 5.862, 6.15], [8.65, 1.155, 11.404], [4.952, 2.414, 6.385], [0.44, -0.033, 12.656], [9.152, 8.893, 6.308], [4.192, 6.049, 5.879], [2.104, 0.169, 5.235], [2.278, 7.878, 5.194], [9.487, 4.816, 5.289], [2.885, 1.762, 10.034], [0.735, 9.253, 11.622], [5.515, 5.344, 6.552], [2.284, 7.912, 8.276], [5.185, 9.638, 10.24], [2.138, 6.531, 7.454], [2.01, 1.713, 7.423], [8.727, 10.242, 8.951], [1.426, 7.894, 11.193], [0.002, 5.253, 11.21], [8.083, 3.882, 10.624], [3.814, 0.082, 8.303], [1.738, 9.137, 7.379], [0.22, 5.066, 9.612], [9.312, 0.331, 12.659], [5.235, 6.554, 12.744], [3.566, 0.293, 12.323], [6.607, 9.818, 10.926], [0.465, 4.179, 5.714], [3.65, 2.209, 5.437], [6.589, 8.999, 12.286], [7.06, 9.656, 24.273], [1.813, 2.645, 24.29], [7.351, 7.912, 20.261], [1.813, 9.65, 24.278], [4.256, 6.142, 24.339], [2.084, 7.982, 20.21], [5.685, 2.645, 22.799], [9.5, 2.649, 24.336], [7.06, 2.652, 24.266], [0.44, 9.65, 22.807], [9.502, 6.152, 24.33], [5.465, 4.318, 14.835], [6.499, 0.891, 14.702], [0.762, 9.654, 20.59], [5.704, 4.404, 18.665], [4.824, 2.513, 18.858], [7.203, 4.435, 20.192], [1.812, 6.152, 24.289], [4.256, 2.64, 24.334], [0.442, 2.652, 22.816], [1.77, 4.402, 20.247], [3.424, 0.835, 18.441], [9.825, 4.4, 22.521], [4.769, 9.671, 18.943], [1.849, 7.898, 22.327], [3.247, 9.697, 20.394], [8.536, 9.594, 20.302], [0.603, 2.656, 16.736], [7.097, 7.9, 22.322], [9.779, 6.16, 19.038], [9.823, 7.901, 22.515], [3.079, 6.059, 20.126], [1.852, 4.402, 22.334], [8.355, 7.9, 23.904], [3.104, 0.893, 23.912], [7.548, 0.834, 20.249], [3.114, 2.988, 19.756], [7.098, 4.408, 22.318], [1.952, 0.932, 20.166], [4.256, 9.642, 24.337], [8.441, 6.171, 20.531], [9.502, 9.65, 24.33], [8.352, 0.9, 23.901], [7.096, 0.901, 22.315], [2.986, 5.633, 17.325], [5.881, 6.098, 20.623], [9.824, 0.903, 22.517], [4.569, 0.893, 22.515], [1.004, 10.051, 14.081], [3.442, 8.076, 18.458], [4.574, 4.396, 22.524], [3.104, 7.892, 23.912], [5.912, 2.747, 20.658], [4.562, 6.205, 18.717], [8.352, 4.4, 23.904], [6.914, 7.874, 16.841], [5.686, 9.646, 22.804], [0.798, 2.653, 20.769], [3.211, 7.906, 15.03], [0.576, 6.129, 20.703], [1.848, 0.905, 22.327], [4.572, 7.894, 22.521], [8.45, 4.628, 18.51], [7.062, 6.151, 24.283], [0.525, 6.394, 16.08], [0.443, 6.151, 22.812], [5.691, 6.146, 22.809], [3.108, 4.393, 23.917], [9.546, 2.698, 18.185], [5.902, 9.668, 17.141], [5.932, 7.808, 18.795], [0.507, 4.484, 18.613], [6.171, 7.988, 14.934], [7.365, 9.535, 14.141], [7.993, 6.127, 16.124], [2.042, 7.7, 16.818], [0.728, 7.664, 18.706], [8.686, 7.733, 13.32], [8.542, 7.772, 18.418], [1.049, 9.557, 16.949], [7.251, 6.975, 12.117], [3.086, 9.742, 14.065], [10.027, 9.595, 18.553], [8.146, 2.782, 16.731], [3.339, 0.925, 15.3], [5.386, 2.494, 16.899], [5.971, 9.578, 20.659], [1.826, 0.949, 16.779], [6.617, 6.771, 10.194], [2.023, 3.8, 14.598], [1.457, 4.526, 16.446], [4.832, 2.312, 14.866], [8.599, 0.717, 18.223], [8.47, 9.009, 15.891], [9.436, 7.224, 15.133], [4.76, 6.41, 14.846], [6.027, 0.904, 18.945], [7.015, 0.939, 16.762], [6.82, 4.424, 16.553], [0.599, 1.074, 18.719], [5.502, 6.299, 16.84], [8.47, 2.624, 20.056]]}, "run_times": ["melt and quench of 2 cells with the learned potential PET-MAD, 64 runs (174 atoms): 3,226 to 5,689 s each on 4 vCPUs (AMD EPYC, Intel Xeon).", "r²SCAN relaxation, 127 runs (174 atoms): 132 to 1,174 s each on 16 vCPUs (AMD EPYC, Intel Xeon).", "HSE06 single point, 4 runs (174 atoms): 539 to 1,012 s each on 16 vCPUs (AMD EPYC, Intel Xeon)."]}